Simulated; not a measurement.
{"formula": "YZnAl2", "space_group": "Cmcm", "property": "electric field gradients and quadrupole couplings", "method": {"name": "r²SCAN", "program": "dft", "known_error": "In our tests on 74 crystals, 83 quadrupole couplings of various elements lay typically 10% from the measured ones, and within 25% four times in five, though small ones can be far off."}, "notes": ["The gradients are for atoms at rest. Vzz is the tensor's principal value of largest size. A coupling is the size of eQVzz/h, for the isotope's tabulated quadrupole moment Q (Stone, IAEA, INDC(NDS)-0833, 2021)."], "caution": "Some of these results are doubtful; see the notes after them.", "values": {"sites": {"Y": {"Vzz_1e21_V_per_m2": -0.35, "asymmetry": 0.25}, "Zn": {"Vzz_1e21_V_per_m2": 2.6, "asymmetry": 0.97, "isotope": "67Zn", "quadrupole_coupling_size_MHz": 7.68, "highest_NQR_line_MHz": 2.04}, "Al": {"Vzz_1e21_V_per_m2": 1.01, "asymmetry": 0.37, "Vzz_axis": "at 82° to its shortest bond (to Al)", "isotope": "27Al", "quadrupole_coupling_size_MHz": 3.57, "highest_NQR_line_MHz": 1.04}}}, "structure": {"cell": {"a": 4.296, "b": 10.433, "c": 6.828}, "sites": [["Y", "4c", 0, 0.0815, 0.25], ["Zn", "4c", 0, 0.7921, 0.25], ["Al", "8f", 0, 0.3771, 0.0581]], "relaxed_in": "r²SCAN", "starting_structure": "a calculated one from the Alexandria database"}, "ground_state": {"method": "r²SCAN", "program": "dft", "energy_above_hull_meV_per_atom": 111, "magnetic_order": "none"}, "notes_on_the_results": {"notes": ["By Löwdin's projections, Al's p orbital along the axis of Vzz holds 0.81 electrons, and the two across it 0.90 each on average. These counts move charge from anions to cations, so they compare only between sites with like neighbours, and to about 0.03 electron. In our tests an imbalance of under 0.2 electron followed the gradient poorly.", "At Y and Zn, a coarser mesh of k-points may change the gradient by up to a quarter, or by 0.04 × 10²¹ V/m² where it is small.", "Where the asymmetry is near 1, Vzz's sign and axis say little."]}, "run_times": {"this_property": ["r²SCAN single point with electric field gradients, 2 runs (8 atoms): 6 s (1,344 k-points) and 21 s (2,700 k-points) on 16 vCPUs (Intel Xeon).", "r²SCAN single point (8 atoms, 576 k-points): 27 s on 4 vCPUs (Intel Xeon).", "Together these used 9.0 vCPU-minutes."]}}